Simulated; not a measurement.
{"formula": "Y2PdPt", "space_group": "P4/mmm", "property": "optical response and colour of a metal", "method": {"name": "r²SCAN", "program": "dft", "known_error": "In our tests on 21 metals, its reflectance near 633 nm missed the measured one by 4 percentage points in the median, but by 19 to 28 in copper, TiN and AuAl₂, and in an earlier test by 38 in VN."}, "notes": ["The spectrum is that of independent particles, without local fields or spin–orbit coupling. The free electrons' damping isn't calculated, but taken as 0.1 eV. The transitions between bands are smeared by 0.1 eV, and their lifetimes, which would smooth peaks and dips, are left out.", "A reflectance is a flat surface's at normal incidence, and the colour is that of its mirror reflection in daylight. They and ε are means over polarisations. The film is free-standing and has that mean ε, and the sunlight is AM1.5G. The sphere is far smaller than the wavelength, and a value for a range is a mean over photon energy.", "The lowest plasmon is taken as the first energy at which ε₁ rises through zero with an ε₂ under 2, or under 5 if that zero is sharp. The strongest peak of energy loss can lie far higher. Over 8 eV ε₁ often grazes zero, so the plasmon can be many eV wide, and another zero could have counted. Its energy hasn't been tested against measurement."], "caution": "The crystal's structure or ground state is in some doubt; see the notes after the results.", "structure": {"cell": {"a": 4.926, "c": 3.499}, "sites": [["Y", "2e", 0, 0.5, 0.5], ["Pd", "1a", 0, 0, 0], ["Pt", "1c", 0.5, 0.5, 0]], "relaxed_in": "r²SCAN", "starting_structure": "a calculated one from the Alexandria database"}, "values": {"unscreened_plasma_energy_of_free_electrons_eV": 6.45, "least_unscreened_plasma_energy_over_polarisations_eV": 6.36, "polarisation_of_plasmon_and_onset": "none, as they are those of the mean ε", "lowest_plasmon_eV": 11.51, "interband_onset_eV": null, "reflectance_percent": {"450 nm": 35, "550 nm": 46, "633 nm": 54, "650 nm": 56}, "permittivity_at_633_nm": {"ε1": -4.4, "ε2": 8.5}, "interband_ε2": {"0.5 eV": 23, "0.75 eV": 8.8, "1 eV": 6.1, "1.25 eV": 9.6, "1.5 eV": 11, "2 eV": 7.8, "3 eV": 5.0, "5 eV": 15}, "plasmonic_quality_−ε1/ε2_at_633_nm": 0.52, "colour_CIELAB": {"L*": 74, "a*": 0, "b*": 13, "C*": 13}, "sunlight_absorbed_by_an_opaque_piece_percent": 39, "daylight_through_a_10_nm_film_percent": 46, "width_of_hyperbolic_range_eV": 0.0, "absorption_of_a_small_sphere_in_water_um2_per_um3": {"400 to 700 nm": 32, "700 to 1350 nm": 7.8}, "mean_interband_ε2_from_800_to_2500_nm": 10}, "ground_state": {"method": "r²SCAN", "program": "dft", "energy_above_hull_meV_per_atom": 52, "magnetic_order": "none"}, "notes_on_the_results": {"notes": ["The free electrons' plasma energy is 6.45 eV (6.4 across c and 6.6 along c). The mean ε₁ first rises through zero at 2.83 eV, but with an ε₂ of 5.7 that is too damped to count as a plasmon. The lowest zero that is sharp, or has little loss, is the plasmon at 11.51 eV.", "Up to 8 eV, the mean ε₂ of the transitions between bands has local peaks of 11 at 1.5 eV and 15 at 5.0 eV. It is already over 1 at 0.3 eV, the lowest energy that is looked at, so no onset is given. A clear window, in which it stays under 1 just above the plasmon, is looked for only where the plasmon lies under 5 eV.", "Between 0.5 and 5 eV, a small sphere of it in water absorbs with its most prominent peak at 2.76 eV, where its cross-section for each volume is 39 μm² per μm³ and ε is −0.47 + 5.6i for the polarisation that absorbs most. The sphere's plasmon needs ε₁ near −3.5 and a small ε₂.", "The remaining notes are on the crystal's structure and ground state.", "The crystal lies 52 meV per atom above another structure of this formula, one built by analogy with a form of Dy₂PdPt, in space group Pmc2_1."]}, "run_times": {"this_property": ["r²SCAN single point with independent-particle optics (4 atoms, 686 k-points, 76 bands, k·p interpolation between the k-points): 44 s on 4 vCPUs (Intel Xeon)."]}}